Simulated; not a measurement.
{"formula": "CsNaS", "space_group": "P4/nmm", "property": "Seebeck coefficient against doping and temperature", "of": {"carriers": "holes"}, "method": {"name": "Boltzmann equation at a constant relaxation time, on r²SCAN's bands with spin–orbit coupling and without rVV10", "program": "The DFT code and BoltzTraP2 26.3.1", "known_error": "In our only tests with gaps over 1 eV in r²SCAN, on three oxides and TiCoSb, whose gaps reach 2.2 eV, it fell short of all 14 measured coefficients, typically by a third."}, "notes": ["BoltzTraP2 interpolated the bands from 97 k-points that symmetry leaves distinct, and misses further points near the edges by about 3 meV.", "Each mass is that of one parabolic band with as many holes and the same conductivity or Seebeck coefficient.", "The values without an axis are for grains of all orientations side by side.", "While one sign of carrier conducts, the coefficient depends on how the relaxation time changes with energy, and not on its length. The second set of values has scattering in proportion to the density of states, which in doped crystals missed measurements by more, nearly always falling short, and sometimes had the wrong sign.", "Doping only moves the Fermi level in the static crystal's bands, which is crude at 10²¹ per cm³. Phonon drag and polarons are left out, and whether the crystal can be so doped or so heated isn't calculated.", "The remaining notes are on the crystal's structure and ground state.", "The gap in r²SCAN+rVV10 is typically 20 to 30% too narrow, by our tests."], "caution": "Some of these results are doubtful; see the notes after them.", "structure": {"origin_choice": 2, "cell": {"a": 4.763, "c": 7.806}, "sites": [["Cs", "2c", 0.25, 0.25, 0.3523], ["Na", "2a", 0.75, 0.25, 0], ["S", "2c", 0.25, 0.25, 0.8078]], "relaxed_in": "r²SCAN+rVV10", "starting_structure": "a measured one from the Crystallography Open Database"}, "values": {"net_doping_per_cm3": [1e+18, 1e+19, 1e+20, 1e+21], "seebeck_coefficient_microvolt_per_K": {"300 K": [585, 390, 214, 110], "600 K": [754, 556, 364, 199], "900 K": [831, 632, 436, 248]}, "seebeck_coefficient_with_scattering_by_density_of_states_microvolt_per_K": {"300 K": [490, 294, 116, 1], "600 K": [624, 426, 233, 72], "900 K": [710, 512, 316, 136]}, "seebeck_coefficient_by_axis_microvolt_per_K": {"a": {"300 K": [587, 391, 217, 117], "600 K": [760, 562, 370, 204], "900 K": [834, 636, 438, 250]}, "c": {"300 K": [580, 384, 200, 70], "600 K": [724, 526, 333, 172], "900 K": [812, 614, 418, 236]}}, "conductivity_over_relaxation_time_1e18_per_ohm_m_s": {"300 K": [0.014, 0.14, 1.2, 8.6], "600 K": [0.0083, 0.083, 0.81, 6.8], "900 K": [0.0059, 0.059, 0.59, 5.4]}, "conductivity_over_relaxation_time_by_axis_1e18_per_ohm_m_s": {"a": {"300 K": [0.016, 0.16, 1.5, 11], "600 K": [0.01, 0.1, 1.0, 8.7], "900 K": [0.0076, 0.076, 0.75, 7.0]}, "c": {"300 K": [0.008, 0.08, 0.74, 4.0], "600 K": [0.0041, 0.041, 0.39, 2.9], "900 K": [0.0026, 0.026, 0.26, 2.2]}}, "fermi_level_below_the_valence_band_top_eV": {"300 K": [-0.11, -0.05, 0.02, 0.12], "600 K": [-0.3, -0.19, -0.06, 0.07], "900 K": [-0.54, -0.36, -0.18, 0.01]}, "conductivity_mass_in_electron_masses": {"300 K": [2.1, 2.1, 2.3, 3.3], "600 K": [3.4, 3.4, 3.5, 4.2], "900 K": [4.7, 4.7, 4.8, 5.2]}, "seebeck_mass_in_electron_masses": {"300 K": [2.0, 2.1, 2.3, 4.0], "600 K": [3.8, 3.8, 3.9, 4.8], "900 K": [4.5, 4.5, 4.6, 4.8]}, "highest_power_factor_over_relaxation_time_1e10_W_per_m_K2_s": {"300 K": 10, "600 K": 27, "900 K": 33}, "doping_at_that_power_factor_per_cm3": {"300 K": 1e+21, "600 K": 1e+21, "900 K": 1e+21}, "seebeck_coefficient_at_that_power_factor_microvolt_per_K": {"300 K": 110, "600 K": 199, "900 K": 248}, "gap_of_these_bands_eV": 3.01}, "ground_state": {"method": "r²SCAN+rVV10", "program": "dft", "energy_above_hull_meV_per_atom": 0, "magnetic_order": "none"}, "notes_on_the_results": {"notes": ["The bands have a gap of 3.01 eV, against a gap of 3.05 eV without spin–orbit coupling.", "Within 0.3 eV of their top, the valence bands have maxima at Z (one valley), at Z (one valley, 0.08 eV lower), at a point near k = (0.3, 0, 0.1) (4 valleys, 0.15 eV lower), at a point near k = (0.15, 0.14, 0.23) (one valley, 0.20 eV lower) and further off at other points. Here k is in the reciprocal axes of the conventional cell. Valleys with a barrier of under 15 meV between them count as one.", "The highest power factor is sought among the dopings of 10¹⁷ to 10²¹ per cm³ that give the coefficient the carriers' own sign, and leave the Fermi level within 0.5 eV of the gap. At 300, 600 and 900 K it is still rising at one of those limits.", "The remaining notes are on the crystal's structure and ground state.", "Learned potentials relaxed some other structures of this formula and put them higher, and DFT didn't calculate them, so one may still be lower."]}, "run_times": {"this_property": ["r²SCAN single point, 2 runs (6 atoms): 5 s (75 k-points) and 6 s (216 k-points) on 4 vCPUs (AMD EPYC).", "r²SCAN single point with band energies, 4 runs (6 atoms, 75 k-points): from 4 s (bands at 14 k-points) to 7 s (bands at 59 k-points) on 4 vCPUs (AMD EPYC), summing to 19 s.", "r²SCAN+SOC single point with band energies, 3 runs (6 atoms, 75 k-points): from 8 s (bands at 32 k-points) to 8 s (bands at 37 k-points) on 16 vCPUs (AMD EPYC), summing to 24 s.", "BoltzTraP2, band interpolation and Boltzmann transport (6 atoms, 8 bands, 97 irreducible k-points): 4 s on 4 vCPUs (Intel Xeon).", "BoltzTraP2, band interpolation and search for valleys (6 atoms, 8 bands, 97 irreducible k-points): 2 s on 4 vCPUs (Intel Xeon).", "Together these used 8.8 vCPU-minutes."]}}